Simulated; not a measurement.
{"material": "amorphous Hf₀.₇Sr₀.₃O₁.₇ on 4H-SiC", "family": "amorphous insulators on GaN and silicon carbide", "design": {"channel": "4H-SiC", "host": "Hf", "guest": "Sr", "share": 0.3, "nitrogen": 0}, "what": "one periodic stack of amorphous Hf₀.₇Sr₀.₃O₁.₇ and 4H-SiC(0001), with two interfaces", "formula": "Hf24Sr10C120H24O70Si120", "method": "Quenched from the melt with the learned potential PET-MAD, and partly relaxed in r²SCAN with the channel's inner planes held. The barriers use this stack's line-up, HSE06 edges for the channel, and dielectric-dependent PBE0 edges for the vibrating glass. The channel is two mirrored halves, whose backs are capped with hydrogen and face each other across a gap.", "check_against_measurements": {"summary": "Barriers for holes were compared with 18 photoemission values from three groups, mostly of simple oxides on GaN. A change of insulator within one group's values was 0.63 eV off, against 1.03 eV for predicting no change, but among the metal oxides alone it was hardly better than predicting no change. Barriers for electrons failed the same check (1.6 eV off, no better than no change), and oxynitrides, the interface's own dipole and the other properties are unchecked.", "properties": {"barrier for holes": {"bar": "missed, with an error in a change of 0.63 eV, where 0.5 was allowed and predicting no change gives 1.03", "least_change_taken_as_resolved": "0.65 eV"}}, "failed": {"barrier for electrons": "an error in a change of 1.63 eV, against a bar of 0.50 and 1.60 for predicting no change"}}, "known_limit": "Against 12 measured cases on GaN and SiC, ten of this method's conduction edges were within about 0.8 eV, as often high as low. MgO's was about 3 eV too low, and that of an oxide of Al and Ti 1.5 eV too high. So a change in the barrier for electrons between insulators was no better than predicting none.", "caveats": ["By our own rule, a cell is partly crystallised if its cations' strongest Bragg peak is over half a perfect crystal's. Glassy ones have 0.15 to 0.4 of it, and some lie between.", "The hybrid's gaps of these glasses can miss those of real films by about 2 eV either way. Silica's is 9.9 eV against a measured 8.9 (Afanas'ev and Stesmans, 2000), and MgO's barriers on GaN are 2.3 eV for holes and 0.1 for electrons, against a measured 1.2 and 2.8 (Supardan and colleagues, 2019)."], "against_photoemission": "This very pair wasn't compared. In the check's HfO₂ on 4H-SiC, the insulator's conduction edge over the channel's valence edge is 0.23 eV above one group's measured value, and the barrier for holes is 0.57 eV above one group's measured value. This design may miss by another amount.", "quench_ps": 13.8, "partly_crystallised": false, "strongest_bragg_peak_of_the_cations": 0.266, "barriers_ev": {"electrons": 0.561, "holes": 2.372}, "r2scan_gap_at_one_k_point_ev": 1.21, "largest_force_left_ev_angstrom": 0.22, "structure_from_learned_potential": {"lattice_angstrom": [[9.228, 5.328, 0.0], [-9.228, 5.328, 0.0], [0.0, 0.0, 46.57]], "sites_fractional": [["Si", 0.9987, 0.5022, 0.5805], ["Si", 0.1623, 0.8363, 0.5874], ["Si", 0.0006, 0.0036, 0.5889], ["Si", 0.1665, 0.333, 0.5885], ["Si", 0.3278, 0.6667, 0.5874], ["Si", 0.3325, 0.1696, 0.589], ["Si", 0.4946, 0.5049, 0.5888], ["Si", 0.6654, 0.835, 0.5914], ["Si", 0.4985, 0.0026, 0.5904], ["Si", 0.6636, 0.3328, 0.5884], ["Si", 0.83, 0.6692, 0.5879], ["Si", 0.8276, 0.167, 0.5893], ["C", 0.1639, 0.67, 0.5734], ["C", 0.3326, 0.0017, 0.5755], ["C", 0.1655, 0.1682, 0.5746], ["C", 0.3283, 0.5004, 0.5741], ["C", 0.4984, 0.8349, 0.5764], ["C", 0.4994, 0.3375, 0.5755], ["C", 0.664, 0.6692, 0.5754], ["C", 0.8319, 0.002, 0.5763], ["C", 0.6631, 0.1671, 0.5747], ["C", 0.8307, 0.5009, 0.5749], ["C", 0.9962, 0.8355, 0.5743], ["C", 0.9985, 0.3337, 0.5756], ["Si", 0.1668, 0.6678, 0.533], ["Si", 0.3338, 0.0008, 0.5348], ["Si", 0.1667, 0.1668, 0.5344], ["Si", 0.333, 0.4998, 0.5342], ["Si", 0.5006, 0.8341, 0.5352], ["Si", 0.4995, 0.3338, 0.5348], ["Si", 0.666, 0.6678, 0.5348], ["Si", 0.8324, 0.9996, 0.5352], ["Si", 0.6651, 0.1657, 0.5346], ["Si", 0.8322, 0.5, 0.5335], ["Si", 0.9992, 0.8344, 0.5342], ["Si", 0.9998, 0.3325, 0.5339], ["C", 0.1667, 0.5, 0.521], ["C", 0.3333, 0.8333, 0.521], ["C", 0.1667, 1.0, 0.521], ["C", 0.3333, 0.3333, 0.521], ["C", 0.5, 0.6667, 0.521], ["C", 0.5, 0.1667, 0.521], ["C", 0.6667, 0.5, 0.521], ["C", 0.8333, 0.8333, 0.521], ["C", 0.6667, 1.0, 0.521], ["C", 0.8333, 0.3333, 0.521], ["C", 0.0, 0.6667, 0.521], ["C", 0.0, 0.1667, 0.521], ["Si", 0.1667, 0.5, 0.4803], ["Si", 0.3333, 0.8333, 0.4803], ["Si", 0.1667, 1.0, 0.4803], ["Si", 0.3333, 0.3333, 0.4803], ["Si", 0.5, 0.6667, 0.4803], ["Si", 0.5, 0.1667, 0.4803], ["Si", 0.6667, 0.5, 0.4803], ["Si", 0.8333, 0.8333, 0.4803], ["Si", 0.6667, 1.0, 0.4803], ["Si", 0.8333, 0.3333, 0.4803], ["Si", 0.0, 0.6667, 0.4803], ["Si", 0.0, 0.1667, 0.4803], ["C", 0.1667, 0.6667, 0.4668], ["C", 0.3333, 0.0, 0.4668], ["C", 0.1667, 0.1667, 0.4668], ["C", 0.3333, 0.5, 0.4668], ["C", 0.5, 0.8333, 0.4668], ["C", 0.5, 0.3333, 0.4668], ["C", 0.6667, 0.6667, 0.4668], ["C", 0.8333, 0.0, 0.4668], ["C", 0.6667, 0.1667, 0.4668], ["C", 0.8333, 0.5, 0.4668], ["C", 0.0, 0.8333, 0.4668], ["C", 0.0, 0.3333, 0.4668], ["Si", 0.1667, 0.6667, 0.4262], ["Si", 0.3333, 0.0, 0.4262], ["Si", 0.1667, 0.1667, 0.4262], ["Si", 0.3333, 0.5, 0.4262], ["Si", 0.5, 0.8333, 0.4262], ["Si", 0.5, 0.3333, 0.4262], ["Si", 0.6667, 0.6667, 0.4262], ["Si", 0.8333, 0.0, 0.4262], ["Si", 0.6667, 0.1667, 0.4262], ["Si", 0.8333, 0.5, 0.4262], ["Si", 0.0, 0.8333, 0.4262], ["Si", 0.0, 0.3333, 0.4262], ["C", 1.0, 0.5, 0.4129], ["C", 0.1667, 0.8333, 0.4129], ["C", 0.0, 0.0, 0.4129], ["C", 0.1667, 0.3333, 0.4129], ["C", 0.3333, 0.6667, 0.4129], ["C", 0.3333, 0.1667, 0.4129], ["C", 0.5, 0.5, 0.4129], ["C", 0.6667, 0.8333, 0.4129], ["C", 0.5, 1.0, 0.4129], ["C", 0.6667, 0.3333, 0.4129], ["C", 0.8333, 0.6667, 0.4129], ["C", 0.8333, 0.1667, 0.4129], ["Si", 1.0, 0.5, 0.3722], ["Si", 0.1667, 0.8333, 0.3722], ["Si", 0.0, 0.0, 0.3722], ["Si", 0.1667, 0.3333, 0.3722], ["Si", 0.3333, 0.6667, 0.3722], ["Si", 0.3333, 0.1667, 0.3722], ["Si", 0.5, 0.5, 0.3722], ["Si", 0.6667, 0.8333, 0.3722], ["Si", 0.5, 1.0, 0.3722], ["Si", 0.6667, 0.3333, 0.3722], ["Si", 0.8333, 0.6667, 0.3722], ["Si", 0.8333, 0.1667, 0.3722], ["C", 0.1667, 0.6667, 0.3586], ["C", 0.3333, 0.0, 0.3586], ["C", 0.1667, 0.1667, 0.3586], ["C", 0.3333, 0.5, 0.3586], ["C", 0.5, 0.8333, 0.3586], ["C", 0.5, 0.3333, 0.3586], ["C", 0.6667, 0.6667, 0.3586], ["C", 0.8333, 0.0, 0.3586], ["C", 0.6667, 0.1667, 0.3586], ["C", 0.8333, 0.5, 0.3586], ["C", 0.0, 0.8333, 0.3586], ["C", 0.0, 0.3333, 0.3586], ["H", 0.1667, 0.6667, 0.3357], ["H", 0.3333, 0.0, 0.3357], ["H", 0.1667, 0.1667, 0.3357], ["H", 0.3333, 0.5, 0.3357], ["H", 0.5, 0.8333, 0.3357], ["H", 0.5, 0.3333, 0.3357], ["H", 0.6667, 0.6667, 0.3357], ["H", 0.8333, 0.0, 0.3357], ["H", 0.6667, 0.1667, 0.3357], ["H", 0.8333, 0.5, 0.3357], ["H", 0.0, 0.8333, 0.3357], ["H", 0.0, 0.3333, 0.3357], ["Si", 0.003, 0.503, 0.9999], ["Si", 0.1676, 0.831, 0.999], ["Si", 0.0012, 0.002, 0.9987], ["Si", 0.1714, 0.3378, 0.0004], ["Si", 0.3343, 0.6678, 0.0009], ["Si", 0.3325, 0.1661, 0.9976], ["Si", 0.5036, 0.5042, 0.9995], ["Si", 0.6682, 0.8378, 0.0001], ["Si", 0.5015, 0.0024, 0.0006], ["Si", 0.6703, 0.3401, 0.0003], ["Si", 0.8383, 0.6703, 0.0007], ["Si", 0.8365, 0.1715, 0.9989], ["C", 0.1677, 0.6662, 0.014], ["C", 0.3344, 0.0011, 0.0128], ["C", 0.1683, 0.1687, 0.0129], ["C", 0.3375, 0.503, 0.0139], ["C", 0.5019, 0.836, 0.0138], ["C", 0.5007, 0.335, 0.0125], ["C", 0.6704, 0.6712, 0.0132], ["C", 0.8343, 0.0039, 0.0127], ["C", 0.6691, 0.1709, 0.0129], ["C", 0.8366, 0.5033, 0.0138], ["C", 0.0026, 0.8359, 0.0134], ["C", 0.0019, 0.3357, 0.0132], ["Si", 0.1666, 0.6665, 0.0541], ["Si", 0.3332, 0.0003, 0.0535], ["Si", 0.1671, 0.1667, 0.0535], ["Si", 0.3341, 0.5002, 0.0541], ["Si", 0.5003, 0.8339, 0.0542], ["Si", 0.4995, 0.3332, 0.0535], ["Si", 0.6674, 0.6676, 0.0539], ["Si", 0.8336, 0.0009, 0.0536], ["Si", 0.6671, 0.1674, 0.0538], ["Si", 0.8341, 0.5007, 0.0542], ["Si", 0.0006, 0.834, 0.0537], ["Si", 0.0002, 0.3335, 0.0538], ["C", 0.1667, 0.5, 0.0675], ["C", 0.3333, 0.8333, 0.0675], ["C", 0.1667, 1.0, 0.0675], ["C", 0.3333, 0.3333, 0.0675], ["C", 0.5, 0.6667, 0.0675], ["C", 0.5, 0.1667, 0.0675], ["C", 0.6667, 0.5, 0.0675], ["C", 0.8333, 0.8333, 0.0675], ["C", 0.6667, 1.0, 0.0675], ["C", 0.8333, 0.3333, 0.0675], ["C", 0.0, 0.6667, 0.0675], ["C", 0.0, 0.1667, 0.0675], ["Si", 0.1667, 0.5, 0.1081], ["Si", 0.3333, 0.8333, 0.1081], ["Si", 0.1667, 1.0, 0.1081], ["Si", 0.3333, 0.3333, 0.1081], ["Si", 0.5, 0.6667, 0.1081], ["Si", 0.5, 0.1667, 0.1081], ["Si", 0.6667, 0.5, 0.1081], ["Si", 0.8333, 0.8333, 0.1081], ["Si", 0.6667, 1.0, 0.1081], ["Si", 0.8333, 0.3333, 0.1081], ["Si", 0.0, 0.6667, 0.1081], ["Si", 0.0, 0.1667, 0.1081], ["C", 0.1667, 0.6667, 0.1217], ["C", 0.3333, 0.0, 0.1217], ["C", 0.1667, 0.1667, 0.1217], ["C", 0.3333, 0.5, 0.1217], ["C", 0.5, 0.8333, 0.1217], ["C", 0.5, 0.3333, 0.1217], ["C", 0.6667, 0.6667, 0.1217], ["C", 0.8333, 0.0, 0.1217], ["C", 0.6667, 0.1667, 0.1217], ["C", 0.8333, 0.5, 0.1217], ["C", 0.0, 0.8333, 0.1217], ["C", 0.0, 0.3333, 0.1217], ["Si", 0.1667, 0.6667, 0.1622], ["Si", 0.3333, 0.0, 0.1622], ["Si", 0.1667, 0.1667, 0.1622], ["Si", 0.3333, 0.5, 0.1622], ["Si", 0.5, 0.8333, 0.1622], ["Si", 0.5, 0.3333, 0.1622], ["Si", 0.6667, 0.6667, 0.1622], ["Si", 0.8333, 0.0, 0.1622], ["Si", 0.6667, 0.1667, 0.1622], ["Si", 0.8333, 0.5, 0.1622], ["Si", 0.0, 0.8333, 0.1622], ["Si", 0.0, 0.3333, 0.1622], ["C", 1.0, 0.5, 0.1756], ["C", 0.1667, 0.8333, 0.1756], ["C", 0.0, 0.0, 0.1756], ["C", 0.1667, 0.3333, 0.1756], ["C", 0.3333, 0.6667, 0.1756], ["C", 0.3333, 0.1667, 0.1756], ["C", 0.5, 0.5, 0.1756], ["C", 0.6667, 0.8333, 0.1756], ["C", 0.5, 1.0, 0.1756], ["C", 0.6667, 0.3333, 0.1756], ["C", 0.8333, 0.6667, 0.1756], ["C", 0.8333, 0.1667, 0.1756], ["Si", 1.0, 0.5, 0.2163], ["Si", 0.1667, 0.8333, 0.2163], ["Si", 0.0, 0.0, 0.2163], ["Si", 0.1667, 0.3333, 0.2163], ["Si", 0.3333, 0.6667, 0.2163], ["Si", 0.3333, 0.1667, 0.2163], ["Si", 0.5, 0.5, 0.2163], ["Si", 0.6667, 0.8333, 0.2163], ["Si", 0.5, 1.0, 0.2163], ["Si", 0.6667, 0.3333, 0.2163], ["Si", 0.8333, 0.6667, 0.2163], ["Si", 0.8333, 0.1667, 0.2163], ["C", 0.1667, 0.6667, 0.2298], ["C", 0.3333, 0.0, 0.2298], ["C", 0.1667, 0.1667, 0.2298], ["C", 0.3333, 0.5, 0.2298], ["C", 0.5, 0.8333, 0.2298], ["C", 0.5, 0.3333, 0.2298], ["C", 0.6667, 0.6667, 0.2298], ["C", 0.8333, 0.0, 0.2298], ["C", 0.6667, 0.1667, 0.2298], ["C", 0.8333, 0.5, 0.2298], ["C", 0.0, 0.8333, 0.2298], ["C", 0.0, 0.3333, 0.2298], ["H", 0.1667, 0.6667, 0.2528], ["H", 0.3333, 0.0, 0.2528], ["H", 0.1667, 0.1667, 0.2528], ["H", 0.3333, 0.5, 0.2528], ["H", 0.5, 0.8333, 0.2528], ["H", 0.5, 0.3333, 0.2528], ["H", 0.6667, 0.6667, 0.2528], ["H", 0.8333, 0.0, 0.2528], ["H", 0.6667, 0.1667, 0.2528], ["H", 0.8333, 0.5, 0.2528], ["H", 0.0, 0.8333, 0.2528], ["H", 0.0, 0.3333, 0.2528], ["O", 0.7814, 0.2521, 0.8126], ["Sr", 0.0105, 0.3357, 0.7763], ["Sr", 0.7747, 0.6902, 0.8683], ["O", 0.2835, 0.8882, 0.8613], ["Hf", 0.8872, 0.1784, 0.7019], ["Hf", 0.974, 0.5843, 0.8278], ["O", 0.6602, 0.8354, 0.9638], ["Hf", 0.4831, 0.4789, 0.7738], ["O", 0.1625, 0.8161, 0.965], ["O", 0.5562, 0.2425, 0.6784], ["O", 0.8483, 0.317, 0.6768], ["Hf", 0.9869, 0.8171, 0.6492], ["O", 0.4662, 0.166, 0.8522], ["O", 0.18, 0.3568, 0.9655], ["O", 0.0877, 0.231, 0.914], ["O", 0.0168, 0.0058, 0.6241], ["O", 0.5057, 0.1745, 0.9108], ["O", 0.8468, 0.3414, 0.9191], ["O", 0.5991, 0.949, 0.7872], ["O", 0.6726, 0.3363, 0.6234], ["Hf", 0.7376, 0.0414, 0.8186], ["O", 0.5156, 0.5167, 0.9646], ["O", 0.6053, 0.691, 0.7746], ["Sr", 0.3875, 0.7054, 0.8069], ["O", 0.4481, 0.697, 0.6698], ["O", 0.4441, 0.8255, 0.7442], ["O", 0.2953, 0.6531, 0.6213], ["O", 0.6271, 0.0112, 0.9132], ["O", 0.1659, 0.5277, 0.6778], ["Hf", 0.4741, 0.815, 0.9381], ["O", 0.0309, 0.1474, 0.6837], ["O", 0.7872, 0.8824, 0.8321], ["Hf", 0.6219, 0.2956, 0.8245], ["O", 0.0151, 0.5706, 0.7875], ["O", 0.8337, 0.6585, 0.9648], ["O", 0.8302, 0.6634, 0.6226], ["O", 0.9745, 0.8399, 0.7685], ["O", 0.1126, 0.6576, 0.7298], ["Hf", 0.1802, 0.6827, 0.8875], ["Sr", 0.0211, 0.9517, 0.7165], ["Sr", 0.1368, 0.9517, 0.9324], ["O", 0.1484, 0.8241, 0.6217], ["O", 0.1864, 0.5339, 0.9102], ["Sr", 0.3229, 0.5855, 0.7202], ["O", 0.6091, 0.1579, 0.7394], ["O", 0.2753, 0.8469, 0.7956], ["O", 0.8373, 0.1828, 0.9631], ["O", 0.3004, 0.4827, 0.7765], ["O", 0.5169, 0.0043, 0.9647], ["O", 0.9834, 0.7703, 0.8304], ["Hf", 0.6594, 0.8345, 0.6704], ["O", 0.7787, 0.4735, 0.845], ["O", 0.6691, 0.8372, 0.6263], ["Hf", 0.6047, 0.314, 0.718], ["O", 0.4697, 0.1285, 0.7974], ["O", 0.1435, 0.5955, 0.8474], ["Hf", 0.1131, 0.7651, 0.764], ["O", 0.9952, 0.3556, 0.7257], ["Hf", 0.0554, 0.3689, 0.9348], ["Hf", 0.1888, 0.1713, 0.6534], ["O", 0.3271, 0.1618, 0.9629], ["Hf", 0.305, 0.0063, 0.8259], ["Sr", 0.2989, 0.8282, 0.6598], ["Hf", 0.6788, 0.6763, 0.9376], ["Hf", 0.6467, 0.8549, 0.7478], ["O", 0.1587, 0.9863, 0.6715], ["O", 0.6127, 0.7474, 0.7128], ["Hf", 0.4828, 0.0203, 0.8827], ["O", 0.8334, 0.0243, 0.7326], ["O", 0.8205, 0.1775, 0.6235], ["Hf", 0.985, 0.5172, 0.6982], ["O", 0.1613, 0.0616, 0.819], ["O", 0.0204, 0.6818, 0.6724], ["O", 0.3418, 0.6764, 0.966], ["O", 0.4784, 0.5171, 0.6232], ["O", 0.4846, 0.384, 0.7377], ["O", 0.924, 0.0916, 0.7952], ["O", 0.332, 0.3621, 0.6715], ["Sr", 0.6286, 0.4874, 0.6569], ["O", 0.2616, 0.9579, 0.745], ["Sr", 0.3655, 0.341, 0.9291], ["Hf", 0.4502, 0.0036, 0.7622], ["O", 0.3281, 0.1749, 0.6235], ["Hf", 0.9603, 0.9298, 0.8066], ["Sr", 0.8609, 0.0283, 0.9258], ["O", 0.8439, 0.8127, 0.9127], ["Hf", 0.3024, 0.5111, 0.6503], ["O", 0.3457, 0.8469, 0.91], ["O", 0.5292, 0.6943, 0.9147], ["O", 0.9936, 0.9973, 0.9644], ["O", 0.7864, 0.4886, 0.7116], ["O", 0.9966, 0.5001, 0.9643], ["O", 0.8296, 0.8051, 0.6748], ["Hf", 0.864, 0.5304, 0.9341], ["O", 0.6835, 0.3507, 0.9645], ["O", 0.5943, 0.9961, 0.8503], ["O", 0.1659, 0.3275, 0.6238], ["O", 0.0015, 0.664, 0.9029], ["Hf", 0.6522, 0.1842, 0.9384], ["O", 0.6892, 0.0315, 0.6786], ["Hf", 0.6747, 0.1832, 0.6508], ["O", 0.6872, 0.5173, 0.9154], ["O", 0.5531, 0.4189, 0.8066], ["O", 0.5063, 0.0152, 0.6258]]}, "structure_after_r2scan": {"lattice_angstrom": [[9.228, 5.328, 0.0], [-9.228, 5.328, 0.0], [0.0, 0.0, 46.57]], "sites_fractional": [["Si", 0.0003, 0.4993, 0.5807], ["Si", 0.1656, 0.8321, 0.5874], ["Si", 0.0018, 0.9989, 0.589], ["Si", 0.1677, 0.33, 0.5888], ["Si", 0.3326, 0.6649, 0.5882], ["Si", 0.3336, 0.166, 0.5892], ["Si", 0.497, 0.4999, 0.5885], ["Si", 0.6677, 0.8324, 0.5918], ["Si", 0.5008, 0.0008, 0.5907], ["Si", 0.6657, 0.3302, 0.5885], ["Si", 0.832, 0.6649, 0.5875], ["Si", 0.8301, 0.1645, 0.5893], ["C", 0.1672, 0.6663, 0.5739], ["C", 0.3343, 0.9991, 0.5757], ["C", 0.1665, 0.1652, 0.5749], ["C", 0.3306, 0.4981, 0.5746], ["C", 0.5009, 0.8335, 0.5767], ["C", 0.5006, 0.3335, 0.5755], ["C", 0.6657, 0.6664, 0.5756], ["C", 0.8338, 0.9991, 0.5765], ["C", 0.6652, 0.1649, 0.575], ["C", 0.8321, 0.4976, 0.5744], ["C", 0.9988, 0.8319, 0.5745], ["C", 0.0001, 0.3311, 0.5756], ["Si", 0.1673, 0.6671, 0.5333], ["Si", 0.334, 0.0004, 0.5349], ["Si", 0.167, 0.1664, 0.5346], ["Si", 0.3331, 0.4994, 0.5344], ["Si", 0.501, 0.8337, 0.5355], ["Si", 0.4998, 0.3329, 0.5349], ["Si", 0.6663, 0.6674, 0.5349], ["Si", 0.8327, 0.9991, 0.5354], ["Si", 0.6653, 0.1653, 0.5347], ["Si", 0.8324, 0.4994, 0.5334], ["Si", 0.9996, 0.8339, 0.5343], ["Si", 0.0001, 0.3322, 0.5338], ["C", 0.1667, 0.5, 0.521], ["C", 0.3333, 0.8333, 0.521], ["C", 0.1667, 1.0, 0.521], ["C", 0.3333, 0.3333, 0.521], ["C", 0.5, 0.6667, 0.521], ["C", 0.5, 0.1667, 0.521], ["C", 0.6667, 0.5, 0.521], ["C", 0.8333, 0.8333, 0.521], ["C", 0.6667, 1.0, 0.521], ["C", 0.8333, 0.3333, 0.521], ["C", 0.0, 0.6667, 0.521], ["C", 0.0, 0.1667, 0.521], ["Si", 0.1667, 0.5, 0.4803], ["Si", 0.3333, 0.8333, 0.4803], ["Si", 0.1667, 1.0, 0.4803], ["Si", 0.3333, 0.3333, 0.4803], ["Si", 0.5, 0.6667, 0.4803], ["Si", 0.5, 0.1667, 0.4803], ["Si", 0.6667, 0.5, 0.4803], ["Si", 0.8333, 0.8333, 0.4803], ["Si", 0.6667, 1.0, 0.4803], ["Si", 0.8333, 0.3333, 0.4803], ["Si", 0.0, 0.6667, 0.4803], ["Si", 0.0, 0.1667, 0.4803], ["C", 0.1667, 0.6667, 0.4668], ["C", 0.3333, 0.0, 0.4668], ["C", 0.1667, 0.1667, 0.4668], ["C", 0.3333, 0.5, 0.4668], ["C", 0.5, 0.8333, 0.4668], ["C", 0.5, 0.3333, 0.4668], ["C", 0.6667, 0.6667, 0.4668], ["C", 0.8333, 0.0, 0.4668], ["C", 0.6667, 0.1667, 0.4668], ["C", 0.8333, 0.5, 0.4668], ["C", 0.0, 0.8333, 0.4668], ["C", 0.0, 0.3333, 0.4668], ["Si", 0.1667, 0.6667, 0.4262], ["Si", 0.3333, 0.0, 0.4262], ["Si", 0.1667, 0.1667, 0.4262], ["Si", 0.3333, 0.5, 0.4262], ["Si", 0.5, 0.8333, 0.4262], ["Si", 0.5, 0.3333, 0.4262], ["Si", 0.6667, 0.6667, 0.4262], ["Si", 0.8333, 0.0, 0.4262], ["Si", 0.6667, 0.1667, 0.4262], ["Si", 0.8333, 0.5, 0.4262], ["Si", 0.0, 0.8333, 0.4262], ["Si", 0.0, 0.3333, 0.4262], ["C", 1.0, 0.5, 0.4129], ["C", 0.1667, 0.8333, 0.4129], ["C", 0.0, 0.0, 0.4129], ["C", 0.1667, 0.3333, 0.4129], ["C", 0.3333, 0.6667, 0.4129], ["C", 0.3333, 0.1667, 0.4129], ["C", 0.5, 0.5, 0.4129], ["C", 0.6667, 0.8333, 0.4129], ["C", 0.5, 1.0, 0.4129], ["C", 0.6667, 0.3333, 0.4129], ["C", 0.8333, 0.6667, 0.4129], ["C", 0.8333, 0.1667, 0.4129], ["Si", 1.0, 0.5, 0.3722], ["Si", 0.1667, 0.8333, 0.3722], ["Si", 0.0, 0.0, 0.3722], ["Si", 0.1667, 0.3333, 0.3722], ["Si", 0.3333, 0.6667, 0.3722], ["Si", 0.3333, 0.1667, 0.3722], ["Si", 0.5, 0.5, 0.3722], ["Si", 0.6667, 0.8333, 0.3722], ["Si", 0.5, 1.0, 0.3722], ["Si", 0.6667, 0.3333, 0.3722], ["Si", 0.8333, 0.6667, 0.3722], ["Si", 0.8333, 0.1667, 0.3722], ["C", 0.1667, 0.6667, 0.3586], ["C", 0.3333, 0.0, 0.3586], ["C", 0.1667, 0.1667, 0.3586], ["C", 0.3333, 0.5, 0.3586], ["C", 0.5, 0.8333, 0.3586], ["C", 0.5, 0.3333, 0.3586], ["C", 0.6667, 0.6667, 0.3586], ["C", 0.8333, 0.0, 0.3586], ["C", 0.6667, 0.1667, 0.3586], ["C", 0.8333, 0.5, 0.3586], ["C", 0.0, 0.8333, 0.3586], ["C", 0.0, 0.3333, 0.3586], ["H", 0.1667, 0.6667, 0.3357], ["H", 0.3333, 0.0, 0.3357], ["H", 0.1667, 0.1667, 0.3357], ["H", 0.3333, 0.5, 0.3357], ["H", 0.5, 0.8333, 0.3357], ["H", 0.5, 0.3333, 0.3357], ["H", 0.6667, 0.6667, 0.3357], ["H", 0.8333, 0.0, 0.3357], ["H", 0.6667, 0.1667, 0.3357], ["H", 0.8333, 0.5, 0.3357], ["H", 0.0, 0.8333, 0.3357], ["H", 0.0, 0.3333, 0.3357], ["Si", 0.0005, 0.501, 0.0004], ["Si", 0.1658, 0.8295, 0.9994], ["Si", 0.9987, 0.9996, 0.9987], ["Si", 0.1686, 0.3354, 0.0007], ["Si", 0.3312, 0.6651, 0.0014], ["Si", 0.3303, 0.1641, 0.9982], ["Si", 0.5006, 0.501, 0.0002], ["Si", 0.665, 0.8347, 0.0], ["Si", 0.4989, 0.9994, 0.0008], ["Si", 0.6671, 0.3364, 0.0006], ["Si", 0.8351, 0.6678, 0.0009], ["Si", 0.8341, 0.1684, 0.999], ["C", 0.1654, 0.6645, 0.0142], ["C", 0.3327, 0.9993, 0.0129], ["C", 0.1658, 0.1666, 0.0129], ["C", 0.3348, 0.5005, 0.0141], ["C", 0.4995, 0.8336, 0.0138], ["C", 0.4987, 0.3326, 0.0128], ["C", 0.6678, 0.669, 0.0132], ["C", 0.8318, 0.0011, 0.0126], ["C", 0.667, 0.168, 0.0129], ["C", 0.8339, 0.5009, 0.0138], ["C", 0.0004, 0.8339, 0.0133], ["C", 0.9996, 0.3334, 0.0132], ["Si", 0.1661, 0.6661, 0.0542], ["Si", 0.3329, 0.9999, 0.0536], ["Si", 0.1665, 0.1663, 0.0535], ["Si", 0.3336, 0.4998, 0.0542], ["Si", 0.5, 0.8334, 0.0542], ["Si", 0.4992, 0.3327, 0.0536], ["Si", 0.667, 0.6674, 0.054], ["Si", 0.8331, 0.0003, 0.0536], ["Si", 0.6668, 0.1668, 0.0538], ["Si", 0.8336, 0.5003, 0.0542], ["Si", 0.0002, 0.8336, 0.0537], ["Si", 0.9997, 0.333, 0.0539], ["C", 0.1667, 0.5, 0.0675], ["C", 0.3333, 0.8333, 0.0675], ["C", 0.1667, 1.0, 0.0675], ["C", 0.3333, 0.3333, 0.0675], ["C", 0.5, 0.6667, 0.0675], ["C", 0.5, 0.1667, 0.0675], ["C", 0.6667, 0.5, 0.0675], ["C", 0.8333, 0.8333, 0.0675], ["C", 0.6667, 1.0, 0.0675], ["C", 0.8333, 0.3333, 0.0675], ["C", 0.0, 0.6667, 0.0675], ["C", 0.0, 0.1667, 0.0675], ["Si", 0.1667, 0.5, 0.1081], ["Si", 0.3333, 0.8333, 0.1081], ["Si", 0.1667, 1.0, 0.1081], ["Si", 0.3333, 0.3333, 0.1081], ["Si", 0.5, 0.6667, 0.1081], ["Si", 0.5, 0.1667, 0.1081], ["Si", 0.6667, 0.5, 0.1081], ["Si", 0.8333, 0.8333, 0.1081], ["Si", 0.6667, 1.0, 0.1081], ["Si", 0.8333, 0.3333, 0.1081], ["Si", 0.0, 0.6667, 0.1081], ["Si", 0.0, 0.1667, 0.1081], ["C", 0.1667, 0.6667, 0.1217], ["C", 0.3333, 0.0, 0.1217], ["C", 0.1667, 0.1667, 0.1217], ["C", 0.3333, 0.5, 0.1217], ["C", 0.5, 0.8333, 0.1217], ["C", 0.5, 0.3333, 0.1217], ["C", 0.6667, 0.6667, 0.1217], ["C", 0.8333, 0.0, 0.1217], ["C", 0.6667, 0.1667, 0.1217], ["C", 0.8333, 0.5, 0.1217], ["C", 0.0, 0.8333, 0.1217], ["C", 0.0, 0.3333, 0.1217], ["Si", 0.1667, 0.6667, 0.1622], ["Si", 0.3333, 0.0, 0.1622], ["Si", 0.1667, 0.1667, 0.1622], ["Si", 0.3333, 0.5, 0.1622], ["Si", 0.5, 0.8333, 0.1622], ["Si", 0.5, 0.3333, 0.1622], ["Si", 0.6667, 0.6667, 0.1622], ["Si", 0.8333, 0.0, 0.1622], ["Si", 0.6667, 0.1667, 0.1622], ["Si", 0.8333, 0.5, 0.1622], ["Si", 0.0, 0.8333, 0.1622], ["Si", 0.0, 0.3333, 0.1622], ["C", 1.0, 0.5, 0.1756], ["C", 0.1667, 0.8333, 0.1756], ["C", 0.0, 0.0, 0.1756], ["C", 0.1667, 0.3333, 0.1756], ["C", 0.3333, 0.6667, 0.1756], ["C", 0.3333, 0.1667, 0.1756], ["C", 0.5, 0.5, 0.1756], ["C", 0.6667, 0.8333, 0.1756], ["C", 0.5, 1.0, 0.1756], ["C", 0.6667, 0.3333, 0.1756], ["C", 0.8333, 0.6667, 0.1756], ["C", 0.8333, 0.1667, 0.1756], ["Si", 1.0, 0.5, 0.2163], ["Si", 0.1667, 0.8333, 0.2163], ["Si", 0.0, 0.0, 0.2163], ["Si", 0.1667, 0.3333, 0.2163], ["Si", 0.3333, 0.6667, 0.2163], ["Si", 0.3333, 0.1667, 0.2163], ["Si", 0.5, 0.5, 0.2163], ["Si", 0.6667, 0.8333, 0.2163], ["Si", 0.5, 1.0, 0.2163], ["Si", 0.6667, 0.3333, 0.2163], ["Si", 0.8333, 0.6667, 0.2163], ["Si", 0.8333, 0.1667, 0.2163], ["C", 0.1667, 0.6667, 0.2298], ["C", 0.3333, 0.0, 0.2298], ["C", 0.1667, 0.1667, 0.2298], ["C", 0.3333, 0.5, 0.2298], ["C", 0.5, 0.8333, 0.2298], ["C", 0.5, 0.3333, 0.2298], ["C", 0.6667, 0.6667, 0.2298], ["C", 0.8333, 0.0, 0.2298], ["C", 0.6667, 0.1667, 0.2298], ["C", 0.8333, 0.5, 0.2298], ["C", 0.0, 0.8333, 0.2298], ["C", 0.0, 0.3333, 0.2298], ["H", 0.1667, 0.6667, 0.2528], ["H", 0.3333, 0.0, 0.2528], ["H", 0.1667, 0.1667, 0.2528], ["H", 0.3333, 0.5, 0.2528], ["H", 0.5, 0.8333, 0.2528], ["H", 0.5, 0.3333, 0.2528], ["H", 0.6667, 0.6667, 0.2528], ["H", 0.8333, 0.0, 0.2528], ["H", 0.6667, 0.1667, 0.2528], ["H", 0.8333, 0.5, 0.2528], ["H", 0.0, 0.8333, 0.2528], ["H", 0.0, 0.3333, 0.2528], ["O", 0.8005, 0.2608, 0.8117], ["Sr", 0.972, 0.2815, 0.7703], ["Sr", 0.7732, 0.6516, 0.8702], ["O", 0.2976, 0.841, 0.8559], ["Hf", 0.897, 0.1715, 0.6993], ["Hf", 0.9244, 0.4943, 0.8259], ["O", 0.6529, 0.8293, 0.9636], ["Hf", 0.548, 0.5076, 0.7763], ["O", 0.1622, 0.8148, 0.9654], ["O", 0.5874, 0.2583, 0.6811], ["O", 0.8695, 0.3182, 0.6752], ["Hf", 0.9954, 0.804, 0.6483], ["O", 0.4189, 0.1316, 0.8533], ["O", 0.1737, 0.3519, 0.9657], ["O", 0.0779, 0.2236, 0.9141], ["O", 0.0177, 0.9939, 0.6242], ["O", 0.4919, 0.1602, 0.9108], ["O", 0.8383, 0.3342, 0.9195], ["O", 0.5871, 0.9275, 0.7916], ["O", 0.6754, 0.3333, 0.6236], ["Hf", 0.7348, 0.0138, 0.8209], ["O", 0.5097, 0.5103, 0.9652], ["O", 0.6921, 0.7215, 0.778], ["Sr", 0.3031, 0.6354, 0.8138], ["O", 0.4859, 0.6585, 0.6729], ["O", 0.4738, 0.8259, 0.7428], ["O", 0.3146, 0.6557, 0.6228], ["O", 0.6168, 0.0016, 0.9124], ["O", 0.2002, 0.55, 0.6774], ["Hf", 0.4599, 0.8066, 0.9381], ["O", 0.0104, 0.1007, 0.6816], ["O", 0.7633, 0.8527, 0.8355], ["Hf", 0.6057, 0.2465, 0.8283], ["O", 0.0465, 0.5369, 0.7891], ["O", 0.827, 0.6543, 0.9649], ["O", 0.8357, 0.6545, 0.6222], ["O", 0.9685, 0.7972, 0.7652], ["O", 0.14, 0.6358, 0.7306], ["Hf", 0.1634, 0.6647, 0.8872], ["Sr", 0.0058, 0.9062, 0.7154], ["Sr", 0.1363, 0.9501, 0.9332], ["O", 0.1565, 0.8142, 0.6218], ["O", 0.1767, 0.5261, 0.911], ["Sr", 0.3454, 0.5697, 0.7223], ["O", 0.5983, 0.1513, 0.744], ["O", 0.2704, 0.8203, 0.7943], ["O", 0.834, 0.178, 0.9629], ["O", 0.3667, 0.5064, 0.7793], ["O", 0.5132, 0.999, 0.9647], ["O", 0.9084, 0.6732, 0.8233], ["Hf", 0.6774, 0.8305, 0.6712], ["O", 0.749, 0.4121, 0.8521], ["O", 0.6733, 0.8335, 0.6268], ["Hf", 0.6273, 0.3174, 0.7216], ["O", 0.4506, 0.098, 0.7988], ["O", 0.0955, 0.5471, 0.8498], ["Hf", 0.1092, 0.727, 0.764], ["O", 0.0387, 0.3474, 0.7208], ["Hf", 0.0436, 0.358, 0.9356], ["Hf", 0.1851, 0.1548, 0.6532], ["O", 0.3251, 0.1595, 0.9634], ["Hf", 0.2841, 0.9699, 0.825], ["Sr", 0.3086, 0.8244, 0.6607], ["Hf", 0.6678, 0.6689, 0.9378], ["Hf", 0.6783, 0.8743, 0.7523], ["O", 0.1654, 0.9734, 0.6712], ["O", 0.6756, 0.7849, 0.716], ["Hf", 0.4727, 0.0111, 0.8829], ["O", 0.8416, 0.0612, 0.7364], ["O", 0.8264, 0.175, 0.6237], ["Hf", 0.0114, 0.5093, 0.6981], ["O", 0.1055, 0.9718, 0.8195], ["O", 0.0242, 0.6751, 0.675], ["O", 0.3353, 0.6706, 0.9665], ["O", 0.4815, 0.5028, 0.6231], ["O", 0.5316, 0.4219, 0.738], ["O", 0.8881, 0.0317, 0.7923], ["O", 0.3163, 0.3413, 0.6733], ["Sr", 0.6354, 0.4896, 0.6573], ["O", 0.254, 0.9234, 0.7446], ["Sr", 0.3565, 0.3377, 0.9302], ["Hf", 0.4405, 0.9755, 0.7629], ["O", 0.329, 0.1675, 0.6238], ["Hf", 0.9048, 0.8472, 0.8036], ["Sr", 0.8521, 0.0177, 0.9254], ["O", 0.8305, 0.8005, 0.9123], ["Hf", 0.3158, 0.5022, 0.6501], ["O", 0.329, 0.8375, 0.9094], ["O", 0.512, 0.6808, 0.9156], ["O", 0.9898, 0.9937, 0.9643], ["O", 0.8284, 0.4634, 0.7224], ["O", 0.9915, 0.496, 0.9646], ["O", 0.8296, 0.777, 0.6731], ["Hf", 0.8553, 0.5222, 0.9353], ["O", 0.6782, 0.3427, 0.9647], ["O", 0.6232, 0.0628, 0.8506], ["O", 0.1676, 0.3228, 0.6243], ["O", 0.991, 0.6564, 0.9032], ["Hf", 0.6443, 0.1766, 0.9384], ["O", 0.6912, 0.0269, 0.6782], ["Hf", 0.6829, 0.1825, 0.6507], ["O", 0.6759, 0.5051, 0.9167], ["O", 0.5848, 0.3984, 0.8054], ["O", 0.5111, 0.0145, 0.6263]]}, "definitions": "The barrier for holes is the channel's valence edge less the insulator's, and that for electrons is the insulator's conduction edge less the channel's. By our own rule, the glass's valence edge passes over one filled level for every 20 anions, which in oxides usually puts it 0.2 to 0.7 eV under the highest, and with nitrogen can put it further. Its conduction edge passes over up to as many empty levels that are spread over fewer than ten atoms.", "run_times": ["r²SCAN and HSE06 on the channel's crystal (8 atoms): 8 s on 16 vCPUs (Intel Xeon).", "melt, quench and vibrations of the glass with PET-MAD, 6 runs (100 atoms): 2,120 to 2,501 s each on 4 vCPUs (AMD EPYC).", "r²SCAN relaxation of the glass in the DFT code, 6 runs (100 atoms): 233 to 700 s each on 16 vCPUs (AMD EPYC, Intel Xeon).", "levels of the glass in the DFT code, once with HSE06 and twice with dielectric-dependent PBE0, 6 runs (100 atoms): 541 to 2,048 s each on 16 vCPUs (AMD EPYC, Intel Xeon).", "melt and quench of the insulator on the channel with PET-MAD, 10 runs (272 atoms): 877 to 4,091 s each on 16 vCPUs (AMD EPYC).", "r²SCAN relaxation of the stack in the DFT code, 10 runs (368 atoms): 272 to 892 s each on 16 vCPUs (AMD EPYC, Intel Xeon)."]}